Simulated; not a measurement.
{"formula": "SrAuAs", "space_group": "P6_3/mmc", "property": "band gap", "method": {"name": "HSE06, without phonons or spin–orbit coupling, but for the values that name the coupling", "program": "dft", "known_error": "In our tests HSE06 closed several narrow gaps, of up to 0.3 eV, and an optical one of 0.75 eV. A zero can also be false where the real crystal has a lower symmetry."}, "values": {"band_gap_eV": 0.0, "band_gap_with_spin_orbit_eV": 0.0}, "structure": {"cell": {"a": 4.487, "c": 8.526}, "sites": [["Sr", "2a", 0, 0, 0], ["Au", "2c", "1/3", "2/3", 0.25], ["As", "2d", "1/3", "2/3", 0.75]], "relaxed_in": "r²SCAN", "starting_structure": "a calculated one from the Materials Project"}, "ground_state": {"method": "r²SCAN", "program": "dft", "energy_above_hull_meV_per_atom": 0, "band_gap_eV": 0.0, "band_gap_with_spin_orbit_eV": 0.0, "magnetic_order": "none"}, "notes_on_the_results": {"notes": ["The valence and conduction bands overlap, by at least 0.29 eV.", "When HSE06 is made self-consistent with spin–orbit coupling, any gap is still under 0.05 eV."]}, "run_times": {"this_property": ["HSE06 single point with band energies (6 atoms, 144 k-points, bands at 3 k-points): 51 s on 16 vCPUs (AMD EPYC).", "HSE06+SOC single point with band energies (6 atoms, 144 k-points, bands at 1 k-point): 3.3 min on 16 vCPUs (AMD EPYC).", "Together these used 67 vCPU-minutes."]}}